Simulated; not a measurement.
{"material": "amorphous Tb₀.₆In₀.₄O₁.₅ on monolayer WSe₂", "family": "amorphous insulators on monolayer channels", "design": {"channel": "WSe2", "host": "Tb", "guest": "In", "share": 0.4, "nitrogen": 0}, "what": "one cell of amorphous Tb₀.₆In₀.₄O₁.₅", "formula": "In16Tb24O60", "method": "Quenched from the melt with the learned potential PET-MAD, which also gave the vibrations, and relaxed with its cell in r²SCAN (our DFT code). The gap with vibrations is from one snapshot, so its difference from the gap at rest is noisy. A gap is at Γ. It passes over one filled level for every 20 anions, and up to as many empty ones that are spread over fewer than ten atoms. The optical permittivity is from r²SCAN in VASP.", "check_against_measurements": {"summary": "This method failed its check, against 20 barriers for holes by photoemission on MoS₂ and WS₂ of one or more layers. A change of insulator was 1.31 eV off (root mean square), where 0.5 was allowed and predicting no change gives 1.28. The values were 1.0 eV off, and the worst, one each of TiO₂ and ZnO, 2.5 eV. Three changes of channel on silica were 0.95 eV off, against 0.57. Six conduction edges by internal photoemission were from 0.4 eV too low to 1.4 eV too high. These figures are from before hydrogen was tethered to the anions in the melt. The channel's gap, which the barrier for electrons subtracts, is unchecked, as are the density, the permittivity and the bonds.", "properties": {}}, "known_limit": "Where our DFT code holds a lanthanide's 4f shell in the core, it uses pslibrary's PAW files with an added f projector. That projector was set by agreement with VASP, so a repeat in VASP isn't wholly independent.", "caveats": ["The learned potential treated Tb as Y. DFT has Tb with its 4f shell in the core, so the edges leave out any 4f levels.", "By our own rule, a cell is partly crystallised if its cations' strongest Bragg peak is over half a perfect crystal's. Glassy ones have 0.15 to 0.4 of it, and some lie between.", "The hybrid's gaps of these glasses can miss those of real films by about 2 eV either way. Silica's is 9.9 eV against a measured 8.9 (Afanas'ev and Stesmans, 2000)."], "quench_ps": 14.4, "partly_crystallised": false, "density_g_cm3": 7.419, "optical_permittivity_zz": 3.956, "gap_ev": {"r2scan": 2.714, "hse06": 3.696, "dielectric_dependent_pbe0": 4.452, "dielectric_dependent_pbe0_with_vibrations": 4.087}, "cations": {"In": {"anions_around": 5.375, "median_bond_angstrom": 2.142}, "Tb": {"anions_around": 6.125, "median_bond_angstrom": 2.305}}, "largest_force_left_ev_angstrom": 0.034, "structure_from_learned_potential": {"lattice_angstrom": [[11.394, 0.0, 0.0], [0.0, 11.394, 0.0], [0.0, 0.0, 11.394]], "sites_fractional": [["O", 0.6551, 0.8604, 0.6174], ["Tb", 0.0019, 0.776, 0.3129], ["O", 0.1555, 0.4422, 0.973], ["O", 0.6826, 0.4637, 0.1893], ["Tb", 0.0532, 0.2857, 0.3039], ["Tb", 0.2982, 0.0493, 0.819], ["O", 0.6145, 0.6941, 0.8191], ["Tb", 0.006, 0.5617, 0.6286], ["O", 0.7725, 0.0777, 0.4596], ["O", 0.3481, 0.2593, 0.5605], ["In", 0.3281, 0.2894, 0.3745], ["O", 0.6455, 0.7227, 0.3665], ["Tb", 0.3929, 0.0149, 0.5112], ["O", 0.5291, 0.0978, 0.6142], ["O", 0.636, 0.4349, 0.8962], ["In", 0.7226, 0.7552, 0.191], ["In", 0.579, 0.5222, 0.7421], ["Tb", 0.2595, 0.2965, 0.0758], ["O", 0.9954, 0.1538, 0.5689], ["In", 0.9461, 0.9947, 0.4858], ["O", 0.0462, 0.906, 0.1578], ["O", 0.3923, 0.6049, 0.7446], ["Tb", 0.8309, 0.4855, 0.3156], ["In", 0.1752, 0.1818, 0.5703], ["O", 0.3415, 0.7098, 0.9972], ["O", 0.0054, 0.4601, 0.2403], ["O", 0.5786, 0.6148, 0.5811], ["O", 0.1432, 0.3467, 0.4692], ["O", 0.8379, 0.111, 0.0813], ["Tb", 0.996, 0.5714, 0.073], ["Tb", 0.5488, 0.3276, 0.2103], ["O", 0.8749, 0.4461, 0.9741], ["In", 0.6739, 0.0554, 0.0332], ["O", 0.8589, 0.8331, 0.4451], ["O", 0.1281, 0.6742, 0.1975], ["O", 0.2897, 0.934, 0.1883], ["O", 0.9382, 0.3809, 0.712], ["O", 0.9862, 0.0971, 0.3217], ["O", 0.3709, 0.6185, 0.2641], ["Tb", 0.1791, 0.8197, 0.5643], ["Tb", 0.4651, 0.6617, 0.4216], ["In", 0.493, 0.7644, 0.6794], ["In", 0.498, 0.304, 0.9018], ["O", 0.6947, 0.3626, 0.6606], ["O", 0.1574, 0.187, 0.7567], ["O", 0.3275, 0.5402, 0.4753], ["Tb", 0.3111, 0.4446, 0.6285], ["O", 0.8552, 0.5227, 0.5028], ["Tb", 0.7611, 0.6913, 0.5455], ["Tb", 0.6545, 0.0284, 0.7356], ["O", 0.4383, 0.4115, 0.0572], ["O", 0.8037, 0.148, 0.7122], ["O", 0.8211, 0.6896, 0.0147], ["O", 0.3849, 0.2105, 0.2058], ["O", 0.3835, 0.8095, 0.5293], ["O", 0.1051, 0.9091, 0.4141], ["O", 0.6245, 0.1623, 0.1839], ["Tb", 0.8, 0.1268, 0.2704], ["In", 0.0769, 0.3407, 0.834], ["O", 0.2328, 0.3812, 0.2488], ["O", 0.6349, 0.1792, 0.8902], ["O", 0.3525, 0.2013, 0.9286], ["In", 0.4422, 0.0385, 0.2022], ["O", 0.1582, 0.4737, 0.7303], ["O", 0.9251, 0.9377, 0.8774], ["Tb", 0.672, 0.9199, 0.4182], ["O", 0.5105, 0.3383, 0.3952], ["In", 0.7192, 0.5354, 0.0242], ["Tb", 0.5441, 0.2797, 0.5768], ["O", 0.8762, 0.6833, 0.7028], ["Tb", 0.7959, 0.3094, 0.8445], ["O", 0.6779, 0.9213, 0.898], ["O", 0.088, 0.6629, 0.4653], ["O", 0.1224, 0.1747, 0.14], ["Tb", 0.2314, 0.6038, 0.8605], ["O", 0.5129, 0.9696, 0.0554], ["O", 0.5902, 0.6791, 0.0796], ["In", 0.1516, 0.0232, 0.2698], ["O", 0.5021, 0.9832, 0.3615], ["Tb", 0.7953, 0.7772, 0.8509], ["O", 0.1438, 0.7085, 0.7177], ["O", 0.4634, 0.3729, 0.732], ["O", 0.2494, 0.0041, 0.6341], ["O", 0.02, 0.926, 0.6554], ["O", 0.9678, 0.2024, 0.8942], ["Tb", 0.1919, 0.5498, 0.3335], ["In", 0.4314, 0.5886, 0.1039], ["Tb", 0.5102, 0.8176, 0.9468], ["In", 0.976, 0.0848, 0.7476], ["O", 0.8708, 0.6575, 0.2346], ["In", 0.1948, 0.8122, 0.0833], ["O", 0.855, 0.2991, 0.3605], ["O", 0.2514, 0.118, 0.4006], ["O", 0.4421, 0.9087, 0.7891], ["O", 0.176, 0.9475, 0.9245], ["Tb", 0.0049, 0.0536, 0.0295], ["In", 0.0645, 0.8354, 0.8211], ["O", 0.0904, 0.7053, 0.956], ["Tb", 0.8515, 0.2894, 0.5626], ["O", 0.734, 0.9315, 0.2279]]}, "structure_after_r2scan": {"lattice_angstrom": [[11.694, -0.007, -0.302], [-0.007, 11.063, -0.124], [-0.302, -0.124, 11.447]], "sites_fractional": [["O", 0.6734, 0.8588, 0.6354], ["Tb", 0.9956, 0.7728, 0.3015], ["O", 0.1538, 0.4383, 0.9685], ["O", 0.6767, 0.475, 0.2068], ["Tb", 0.0588, 0.2807, 0.3065], ["Tb", 0.2945, 0.0376, 0.8206], ["O", 0.6168, 0.6947, 0.8223], ["Tb", 0.0098, 0.5595, 0.6218], ["O", 0.7724, 0.107, 0.4634], ["O", 0.3571, 0.2348, 0.5624], ["In", 0.326, 0.2796, 0.374], ["O", 0.632, 0.7416, 0.3872], ["Tb", 0.3904, 0.0204, 0.5148], ["O", 0.5561, 0.0834, 0.5939], ["O", 0.634, 0.4377, 0.9083], ["In", 0.7009, 0.7696, 0.2253], ["In", 0.5818, 0.5185, 0.7479], ["Tb", 0.2555, 0.2888, 0.0739], ["O", 0.999, 0.1642, 0.5643], ["In", 0.9559, 0.993, 0.4806], ["O", 0.0412, 0.8989, 0.1472], ["O", 0.3962, 0.6102, 0.741], ["Tb", 0.8423, 0.4883, 0.3139], ["In", 0.1777, 0.1723, 0.5721], ["O", 0.3448, 0.7125, 0.9964], ["O", 0.0115, 0.4638, 0.241], ["O", 0.5875, 0.6096, 0.5867], ["O", 0.1695, 0.3534, 0.4727], ["O", 0.8323, 0.1052, 0.0809], ["Tb", 0.0044, 0.5539, 0.0553], ["Tb", 0.5356, 0.3469, 0.223], ["O", 0.8658, 0.4192, 0.0051], ["In", 0.6617, 0.066, 0.0424], ["O", 0.8498, 0.8435, 0.4362], ["O", 0.1255, 0.6732, 0.1874], ["O", 0.2828, 0.9237, 0.1867], ["O", 0.9393, 0.3872, 0.7159], ["O", 0.9836, 0.0854, 0.3178], ["O", 0.3797, 0.5899, 0.2656], ["Tb", 0.2053, 0.787, 0.5454], ["Tb", 0.4714, 0.6433, 0.4277], ["In", 0.5041, 0.7662, 0.6775], ["In", 0.4956, 0.3059, 0.9065], ["O", 0.6944, 0.3666, 0.6719], ["O", 0.159, 0.1774, 0.7549], ["O", 0.2991, 0.5951, 0.4918], ["Tb", 0.3113, 0.4459, 0.6133], ["O", 0.8502, 0.5198, 0.5047], ["Tb", 0.7653, 0.7001, 0.5464], ["Tb", 0.6581, 0.0291, 0.7517], ["O", 0.4343, 0.413, 0.0581], ["O", 0.8049, 0.1468, 0.7155], ["O", 0.8435, 0.6625, 0.9921], ["O", 0.3863, 0.2099, 0.2099], ["O", 0.4065, 0.8147, 0.5223], ["O", 0.1109, 0.897, 0.4118], ["O", 0.6315, 0.1945, 0.1804], ["Tb", 0.7988, 0.1335, 0.2708], ["In", 0.0829, 0.3348, 0.8233], ["O", 0.2284, 0.3741, 0.2479], ["O", 0.6324, 0.1817, 0.8895], ["O", 0.3529, 0.1997, 0.9283], ["In", 0.4306, 0.0288, 0.1993], ["O", 0.17, 0.4618, 0.7212], ["O", 0.9228, 0.934, 0.8662], ["Tb", 0.6589, 0.9519, 0.446], ["O", 0.4872, 0.3751, 0.4143], ["In", 0.7255, 0.5356, 0.0429], ["Tb", 0.5469, 0.2786, 0.5798], ["O", 0.8949, 0.6942, 0.7038], ["Tb", 0.7962, 0.3091, 0.8514], ["O", 0.6794, 0.9193, 0.9171], ["O", 0.0693, 0.6525, 0.4498], ["O", 0.12, 0.1685, 0.1415], ["Tb", 0.2395, 0.602, 0.8529], ["O", 0.5004, 0.9817, 0.0488], ["O", 0.5949, 0.6875, 0.0876], ["In", 0.1462, 0.0117, 0.2661], ["O", 0.4943, 0.0096, 0.3639], ["Tb", 0.7956, 0.7745, 0.8534], ["O", 0.1503, 0.7022, 0.7034], ["O", 0.4633, 0.3694, 0.7305], ["O", 0.2507, 0.9904, 0.6302], ["O", 0.0184, 0.93, 0.6473], ["O", 0.9742, 0.203, 0.8918], ["Tb", 0.1909, 0.5509, 0.3242], ["In", 0.4369, 0.5969, 0.1052], ["Tb", 0.5139, 0.817, 0.945], ["In", 0.9745, 0.0838, 0.7429], ["O", 0.8471, 0.6684, 0.2301], ["In", 0.1855, 0.8091, 0.0676], ["O", 0.8736, 0.3019, 0.3621], ["O", 0.2374, 0.1158, 0.3974], ["O", 0.4542, 0.9173, 0.7843], ["O", 0.1713, 0.9349, 0.9144], ["Tb", 0.9923, 0.051, 0.0248], ["In", 0.0507, 0.822, 0.7984], ["O", 0.0921, 0.6937, 0.9369], ["Tb", 0.8449, 0.288, 0.5616], ["O", 0.7039, 0.9524, 0.2425]]}, "run_times": ["r²SCAN and HSE06 on the channel in our DFT code, 2 runs (3 to 12 atoms): 24 to 45 s each on 16 vCPUs (AMD EPYC, Intel Xeon).", "melt, quench and vibrations of the glass with PET-MAD, 6 runs (100 atoms): 1,605 to 2,419 s each on 4 vCPUs (AMD EPYC).", "r²SCAN relaxation of the glass in our DFT code, 6 runs (100 atoms): 94 to 527 s each on 16 vCPUs (AMD EPYC).", "levels of the glass in our DFT code, once with HSE06 and twice with dielectric-dependent PBE0, 6 runs (100 atoms): 306 to 399 s each on 16 vCPUs (AMD EPYC, Intel Xeon).", "melt and quench of the film with PET-MAD, 16 runs (137 atoms): 2,059 to 2,475 s each on 4 vCPUs (AMD EPYC).", "relaxation of the sheet on the film with PET-MAD and D3, 16 runs (173 atoms): 570 to 3,611 s each on 4 vCPUs (AMD EPYC).", "r²SCAN+rVV10 relaxation of the stack in our DFT code, 16 runs (173 atoms): 100 to 329 s each on 16 vCPUs (AMD EPYC, Intel Xeon)."]}